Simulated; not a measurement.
{"material": "Li(110) on YB-ended YB₂(11−21) (aluminium diboride structure)", "family": "metal films on borides", "design": {"metal": "Li(110)", "substrate": "YB2(11-21):YB"}, "interface": "Li(110) on YB-ended YB₂(11−21) (aluminium diboride structure)", "metal_structure": "bcc", "model": "A clean film on a clean face, at 0 K. It is strained to a common cell with at least six of its atoms to a layer, and never to a smaller one or a multiple of that, even where the two lattices match, so it usually meets the face at many different sites. The work of adhesion is the work to part them, or twice the metal's surface energy if that is less. The contact angle follows from it by the Young–Dupré equation.", "method": "r²SCAN+rVV10 with PAW at 450 eV, in the DFT code. The learned potential PET-MAD searched for the face's reconstruction and the film's placing, and DFT relaxed the lowest that it found, with the ceramic's lower half held and the film's outer layers rigid. There is no dipole correction. Each material's crystal and surface energy, and an insulator's band edges, were calculated once beforehand, and aren't among this design's timed runs.", "check_against_measurements": {"summary": "The work of adhesion was compared with published wetting, mostly read at second hand (Samsonov 1973, Passerone 2006 and 2007, and others). Nearly all is of liquid drops, whose works were divided by 0.78, the median ratio of the liquids' measured tensions to the calculated surface energies. On 18 pairs, changes were 1.21 J/m² off, against 1.36 for predicting none. All 18 were calculated to wet fully, though 13 were measured at over 90°, perhaps on oxidised faces. Each value is then twice the metal's surface energy, whatever the substrate. With one disputed pair, Cu on TiB₂, the method is no better than predicting no change. The height is unchecked. Those pairs are all on TiB₂, ZrB₂ and HfB₂, so the other borides are unchecked, as are films of Sb, Bi and compounds.", "properties": {"work of adhesion": {"bar": "missed, with an error in a change of 1.21 J/m² where at most 0.45 was allowed, and 55% of signs right where 80% were needed", "least_change_taken_as_resolved": "1.3 J/m²"}}}, "warnings": ["This face's ending names its highest atoms, or an ionic crystal's highest cation, which needn't make up its whole outer plane."], "caution": "Some of these results are doubtful; see the notes after them.", "work_of_adhesion_J_per_m2": 1.1, "work_to_part_J_per_m2": 1.89, "work_to_part_before_sides_relax_J_per_m2": 2.62, "work_to_part_by_PET_MAD_J_per_m2": 1.71, "given_back_as_sides_relax_J_per_m2": {"film": 0.36, "ceramic": 0.37}, "contact_angle_degrees": 0, "metal_surface_energy_J_per_m2": 0.55, "ceramic_surface_energy_mean_of_both_faces_J_per_m2": 2.2, "first_layer_above_highest_ceramic_atom_angstrom": 1.46, "first_layer_to_nearest_ceramic_atom": {"Li–Y": {"least_angstrom": 2.91, "mean_angstrom": 3.23, "film_atoms": 11, "film_atoms_near_the_least": 6, "near_means_within_angstrom": 0.35}, "Li–B": {"least_angstrom": 2.13, "mean_angstrom": 2.3, "film_atoms": 11, "film_atoms_near_the_least": 11, "near_means_within_angstrom": 0.35}}, "in_the_top_angstrom_of_a_cell_of_the_bare_face": "2 B and 1 Y", "area_angstrom2": 95.7, "film_principal_strains": [0.0296, -0.0095], "angle_as_laid_between_film_shortest_in_plane_bond_and_face_shortest_repeat_degrees": 24.6, "k_mesh": [5, 2, 1], "crystals": ["YB₂ is indexed in P6/mmm, with a = 3.294 Å, c = 3.857 Å, as DFT relaxed it. It started from the Crystallography Open Database's entry 1510853, which PET-MAD relaxed first."], "structure_relaxed_by_PET_MAD": {"cell_angstrom": [[-3.21, 4.718, 0.0], [-13.871, -9.436, 0.0], [0.0, 0.0, 28.658]], "elements": ["Y", "Y", "Y", "Y", "B", "B", "B", "B", "B", "B", "B", "B", "Y", "Y", "Y", "Y", "B", "B", "B", "B", "B", "B", "B", "B", "Y", "Y", "Y", "Y", "B", "B", "B", "B", "B", "B", "B", "B", "Y", "Y", "Y", "Y", "B", "B", "B", "B", "B", "B", "B", "B", "Y", "Y", "Y", "Y", "B", "B", "B", "B", "B", "B", "B", "B", "Y", "Y", "Y", "Y", "B", "B", "B", "B", "B", "B", "B", "B", "Li", "Li", "Li", "Li", "Li", "Li", "Li", "Li", "Li", "Li", "Li", "Li", "Li", "Li", "Li", "Li", "Li", "Li", "Li", "Li", "Li", "Li", "Li", "Li", "Li", "Li", "Li", "Li", "Li", "Li", "Li", "Li", "Li", "Li", "Li", "Li", "Li", "Li", "Li", "Li", "Li", "Li", "Li", "Li"], "positions_angstrom": [[-8.169, -2.111, 5.5], [-13.242, -2.111, 5.5], [-15.105, -6.829, 5.5], [-6.306, 2.607, 5.5], [-8.365, -4.656, 6.445], [-13.438, -4.656, 6.445], [-1.43, 0.062, 6.445], [-6.502, 0.062, 6.445], [-10.614, -1.348, 6.446], [-12.477, -6.066, 6.446], [-3.678, 3.37, 6.446], [-5.541, -1.348, 6.446], [-10.945, -3.997, 6.98], [-16.018, -3.997, 6.98], [-4.01, 0.721, 6.98], [-9.082, 0.721, 6.98], [-8.413, -3.414, 7.788], [-13.485, -3.414, 7.788], [-1.477, 1.304, 7.788], [-6.55, 1.304, 7.788], [-9.482, -1.847, 7.791], [-11.345, -6.565, 7.791], [-2.546, 2.871, 7.791], [-4.409, -1.847, 7.791], [-6.959, -1.275, 8.577], [-8.822, -5.993, 8.577], [-13.894, -5.993, 8.577], [-1.886, -1.275, 8.577], [-9.472, -0.692, 9.304], [-11.335, -5.41, 9.304], [-16.407, -5.41, 9.304], [-4.399, -0.692, 9.304], [-7.332, -3.838, 9.304], [-12.405, -3.838, 9.304], [-14.268, -8.556, 9.304], [-5.469, 0.88, 9.304], [-9.854, -3.256, 10.053], [-11.716, -7.97, 10.027], [-2.909, 1.461, 10.045], [-4.774, -3.258, 10.044], [-8.418, -1.113, 10.838], [-10.274, -5.856, 10.819], [-15.359, -5.837, 10.808], [-3.347, -1.113, 10.838], [-7.34, -2.68, 10.804], [-12.403, -2.71, 10.85], [-14.28, -7.396, 10.812], [-5.472, 2.043, 10.795], [-5.849, -0.544, 11.719], [-10.933, -0.562, 11.754], [-12.81, -5.262, 11.699], [-3.985, 4.178, 11.702], [-10.244, -4.682, 12.197], [-15.345, -4.621, 12.166], [-3.328, 0.104, 12.248], [-8.404, 0.088, 12.244], [-11.068, -4.032, 13.622], [-13.043, -8.623, 13.553], [-4.264, 0.93, 13.54], [-6.045, -3.724, 13.552], [-8.632, -2.526, 13.236], [-13.777, -2.537, 13.203], [-15.516, -7.249, 13.294], [-6.72, 2.203, 13.233], [-6.298, -3.142, 12.075], [-11.332, -3.203, 12.177], [-13.213, -7.865, 12.094], [-4.428, 1.579, 12.069], [-8.083, -0.097, 14.004], [-9.606, -4.918, 13.8], [-14.881, -4.846, 13.808], [-3.047, -0.093, 14.018], [-9.05, 4.402, 15.068], [-6.276, 3.452, 16.088], [-6.945, 6.088, 15.723], [-11.246, 3.172, 16.034], [-8.501, 1.242, 15.789], [-13.449, 0.197, 15.809], [-10.682, -0.08, 15.107], [-15.467, -4.073, 15.741], [-14.998, 2.38, 15.274], [-17.957, -5.042, 15.045], [-16.227, -0.701, 15.027], [-8.986, 6.244, 18.146], [-6.15, 5.177, 18.453], [-3.551, 3.756, 18.128], [-11.322, 4.438, 18.487], [-8.564, 3.071, 18.204], [-13.498, 2.294, 18.123], [-10.865, 0.844, 18.131], [-15.868, 0.097, 18.129], [-13.109, -1.387, 18.211], [-18.036, -2.245, 17.306], [-15.442, -3.261, 18.42], [-8.571, 4.77, 20.701], [-5.851, 3.483, 20.701], [-6.341, 6.914, 20.701], [-10.801, 2.625, 20.701], [-8.081, 1.338, 20.701], [-13.032, 0.481, 20.701], [-10.312, -0.806, 20.701], [-15.262, -1.664, 20.701], [-15.751, 1.767, 20.701], [-17.492, -3.809, 20.701], [-17.982, -0.377, 20.701], [-8.816, 6.485, 23.158], [-6.096, 5.199, 23.158], [-3.376, 3.912, 23.158], [-11.046, 4.341, 23.158], [-8.326, 3.054, 23.158], [-13.276, 2.196, 23.158], [-10.556, 0.91, 23.158], [-15.507, 0.052, 23.158], [-12.787, -1.235, 23.158], [-17.737, -2.093, 23.158], [-15.017, -3.38, 23.158]]}, "structure_relaxed_by_DFT": {"cell_angstrom": [[-3.21, 4.718, 0.0], [-13.871, -9.436, 0.0], [0.0, 0.0, 28.658]], "elements": ["Y", "Y", "Y", "Y", "B", "B", "B", "B", "B", "B", "B", "B", "Y", "Y", "Y", "Y", "B", "B", "B", "B", "B", "B", "B", "B", "Y", "Y", "Y", "Y", "B", "B", "B", "B", "B", "B", "B", "B", "Y", "Y", "Y", "Y", "B", "B", "B", "B", "B", "B", "B", "B", "Y", "Y", "Y", "Y", "B", "B", "B", "B", "B", "B", "B", "B", "Y", "Y", "Y", "Y", "B", "B", "B", "B", "B", "B", "B", "B", "Li", "Li", "Li", "Li", "Li", "Li", "Li", "Li", "Li", "Li", "Li", "Li", "Li", "Li", "Li", "Li", "Li", "Li", "Li", "Li", "Li", "Li", "Li", "Li", "Li", "Li", "Li", "Li", "Li", "Li", "Li", "Li", "Li", "Li", "Li", "Li", "Li", "Li", "Li", "Li", "Li", "Li", "Li", "Li"], "positions_angstrom": [[-8.169, -2.111, 5.5], [-13.242, -2.111, 5.5], [-15.105, -6.829, 5.5], [-6.306, 2.607, 5.5], [-8.365, -4.656, 6.445], [-13.438, -4.656, 6.445], [-1.43, 0.062, 6.445], [-6.502, 0.062, 6.445], [-10.614, -1.348, 6.446], [-12.477, -6.066, 6.446], [-3.678, 3.37, 6.446], [-5.541, -1.348, 6.446], [-10.945, -3.997, 6.98], [-16.018, -3.997, 6.98], [-4.01, 0.721, 6.98], [-9.082, 0.721, 6.98], [-8.413, -3.414, 7.788], [-13.485, -3.414, 7.788], [-1.477, 1.304, 7.788], [-6.55, 1.304, 7.788], [-9.482, -1.847, 7.791], [-11.345, -6.565, 7.791], [-2.546, 2.871, 7.791], [-4.409, -1.847, 7.791], [-6.959, -1.275, 8.577], [-8.822, -5.993, 8.577], [-13.894, -5.993, 8.577], [-1.886, -1.275, 8.577], [-9.472, -0.692, 9.304], [-11.335, -5.41, 9.304], [-16.407, -5.41, 9.304], [-4.399, -0.692, 9.304], [-7.332, -3.838, 9.304], [-12.405, -3.838, 9.304], [-14.268, -8.556, 9.304], [-5.469, 0.88, 9.304], [-9.863, -3.261, 10.028], [-11.718, -7.975, 10.014], [-2.916, 1.453, 10.023], [-4.776, -3.267, 10.022], [-8.425, -1.123, 10.814], [-10.278, -5.871, 10.808], [-15.37, -5.844, 10.786], [-3.351, -1.123, 10.813], [-7.354, -2.689, 10.783], [-12.424, -2.717, 10.836], [-14.306, -7.405, 10.79], [-5.494, 2.032, 10.787], [-5.842, -0.545, 11.676], [-10.927, -0.579, 11.749], [-12.822, -5.271, 11.667], [-3.995, 4.176, 11.676], [-10.241, -4.697, 12.168], [-15.365, -4.645, 12.16], [-3.34, 0.082, 12.232], [-8.419, 0.067, 12.231], [-11.134, -4.191, 13.587], [-13.132, -8.664, 13.526], [-4.362, 0.827, 13.513], [-6.138, -3.792, 13.521], [-8.644, -2.558, 13.157], [-13.841, -2.568, 13.178], [-15.583, -7.283, 13.221], [-6.766, 2.153, 13.18], [-6.273, -3.114, 12.062], [-11.302, -3.199, 12.198], [-13.204, -7.836, 12.09], [-4.403, 1.605, 12.077], [-8.199, -0.156, 13.974], [-9.62, -4.948, 13.758], [-14.998, -4.865, 13.815], [-3.123, -0.147, 13.971], [-9.176, 4.329, 14.968], [-6.351, 3.468, 16.039], [-7.065, 6.052, 15.642], [-11.391, 3.146, 15.982], [-8.585, 1.204, 15.742], [-13.57, -0.028, 15.748], [-10.81, -0.071, 15.044], [-15.609, -4.12, 15.723], [-14.777, 2.287, 14.994], [-18.029, -5.109, 14.922], [-16.301, -0.74, 14.914], [-9.04, 6.261, 18.069], [-6.212, 5.216, 18.371], [-3.622, 3.772, 18.048], [-11.322, 4.408, 18.426], [-8.611, 3.054, 18.125], [-13.524, 2.223, 18.045], [-10.868, 0.82, 18.051], [-15.933, 0.057, 18.014], [-13.108, -1.448, 18.125], [-18.142, -2.269, 17.081], [-15.514, -3.225, 18.34], [-8.592, 4.786, 20.636], [-5.872, 3.5, 20.636], [-6.362, 6.931, 20.636], [-10.822, 2.642, 20.636], [-8.102, 1.355, 20.636], [-13.052, 0.497, 20.636], [-10.333, -0.79, 20.636], [-15.283, -1.647, 20.636], [-15.772, 1.784, 20.636], [-17.513, -3.792, 20.636], [-18.003, -0.361, 20.636], [-8.837, 6.502, 23.092], [-6.117, 5.215, 23.092], [-3.397, 3.929, 23.092], [-11.067, 4.358, 23.092], [-8.347, 3.071, 23.092], [-13.297, 2.213, 23.092], [-10.577, 0.926, 23.092], [-15.528, 0.068, 23.092], [-12.808, -1.218, 23.092], [-17.758, -2.076, 23.092], [-15.038, -3.363, 23.092]]}, "work_of_adhesion_is_capped": "The calculated work to part is larger than the metal's own work of cohesion, so the work of adhesion is the latter. The work to part is the interface's, and a margin of under about 0.1 J/m² doesn't settle which would break first.", "notes_on_the_results": {"warnings": ["The first layer's atoms have moved sideways against one another by 1.1 Å in rms, so that layer has turned or rearranged under the rest of the film, and the results are for that structure. In PET-MAD this placing takes 1.71 J/m² to part, against a median of 1.73 for all 16.", "The ceramic's top, from which the height is taken, is at its highest B, and 0.41 Å above the bare face's. Of the atoms in its outer 1 Å, 8 of 8 B have risen by 0.19 to 0.41 Å and 4 of 4 Y have sunk by 0.32 to 0.38 Å."]}, "run_times": ["search of a film's placings with PET-MAD (116 atoms): 106 s on 16 vCPUs (AMD EPYC).", "r²SCAN+rVV10 relaxation of a slab, 5 runs (44 to 116 atoms): 24 to 756 s each on 16 vCPUs (AMD EPYC, Intel Xeon)."]}